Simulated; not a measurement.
{"formula": "Ti2V3Co", "space_group": "R-3m", "property": "magnetic ground state among collinear orders", "method": {"name": "r²SCAN", "program": "dft", "known_error": "On metals of V to Ni other than oxides and halides in our tests, it told rightly whether a magnet has a net moment or is an antiferromagnet in 82 of 96, made strong magnets' net moments 14% too large on average, and gave moments to 13 of 22 that have no magnetic order. Its competing phases and elements may have used any of our builds. Put on one zero, their energies agreed within 0.13 meV per atom in nine of ten, but about one magnetic run in fifty ended in another state."}, "notes": ["r²SCAN puts the magnetic metals Cr, Fe and Co too low in energy beside many of their compounds, so one that has been made can seem unstable, most of all where that element is among its competing phases."], "values": {"magnetic_order": "none", "kind_of_order_is_decided_in_this_method": true, "net_moment_μB_per_formula_unit": 0.0}, "structure": {"cell": {"a": 4.955, "c": 11.865}, "sites": [["Ti", "6c", 0, 0, 0.3745], ["V", "9d", 0.5, 0, 0.5], ["Co", "3a", 0, 0, 0]], "relaxed_in": "r²SCAN", "starting_structure": "a guess, made by putting other elements into a known structure and scaling its cell"}, "ground_state": {"method": "r²SCAN", "program": "dft", "energy_above_hull_meV_per_atom": 19}, "notes_on_the_results": {"notes": ["No lower state came from starting with parallel or opposed spins."]}}